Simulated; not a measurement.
{"formula": "FeWTe2", "space_group": "P3m1", "property": "electric field gradients and quadrupole couplings", "method": {"name": "r²SCAN+rVV10", "program": "dft", "known_error": "These runs use the DFT code's usual PAW data, as the ground state did."}, "notes": ["The gradients are for atoms at rest. Vzz is the tensor's principal value of largest size. A site's number counts its element's sites in the structure's order.", "Spin–orbit coupling is left out, which can move the gradients at and beside W and Te. In our tests it moved some heavy elements' by next to nothing, and Bi's in Bi₂Se₃ by over half.", "We haven't compared a gradient at W with measurement, so the known error doesn't cover it.", "The gradients are those of the magnetic state, whose order, uneven filling of the orbitals or slight distortion can give a site a gradient or an asymmetry that the structure's symmetry forbids. Where it makes a site's atoms differ, the largest is given.", "The remaining notes are on the crystal's structure and ground state.", "r²SCAN+rVV10 can give a metal moments that are too large, or that the real one lacks, and can choose the wrong order."], "caution": "Some of these results are doubtful; see the notes after them.", "values": {"sites": {"Fe": {"Vzz_1e21_V_per_m2": 2.96, "asymmetry": 0.09, "Vzz_axis": "along c (towards a neighbouring Te)"}, "W": {"Vzz_1e21_V_per_m2": 8.31, "asymmetry": 0.02}, "Te1": {"Vzz_1e21_V_per_m2": 9.9, "asymmetry": 0.02}, "Te2": {"Vzz_1e21_V_per_m2": -5.57, "asymmetry": 0.02}}}, "structure": {"cell": {"a": 3.907, "c": 6.921}, "sites": [["Fe", "1a", 0, 0, 0], ["W", "1b", "1/3", "2/3", 0.1142], ["Te", "1a", 0, 0, 0.3594], ["Te", "1c", "2/3", "1/3", 0.824]], "relaxed_in": "r²SCAN+rVV10", "starting_structure": "a calculated one from the Alexandria database"}, "ground_state": {"method": "r²SCAN+rVV10", "program": "dft", "energy_above_hull_meV_per_atom": 170, "magnetic_order": "antiferromagnetic", "kind_of_order_is_decided_in_this_method": false}, "notes_on_the_results": {"notes": ["By Löwdin's projections in the DFT code, Fe's d orbitals hold 7.08 electrons, and dxy + dx²−y² − (dxz + dyz)/2 − dz² is 0.00, with z along the axis of Vzz. These counts move charge from anions to cations, so they compare only between sites with like neighbours, and to about 0.03 electron. A positive imbalance makes Vzz more positive, but uneven p orbitals, which aren't counted, often outweigh it.", "At W, Te1 and Te2, a coarser mesh of k-points may change the gradient by up to a quarter, or by 0.04 × 10²¹ V/m² where it is small.", "The remaining notes are on the crystal's structure and ground state.", "The magnetic order is undecided, since the lowest states are too close to rank with confidence.", "The ground state's bands, in r²SCAN+rVV10, touch or overlap only slightly, and that functional can close a real gap."]}, "run_times": {"this_property": ["r²SCAN+rVV10 single point with electric field gradients (8 atoms, 2,160 k-points, spin-polarised): 5.1 min on 16 vCPUs (Intel Xeon).", "r²SCAN+rVV10 single point with electric field gradients on a coarser k-mesh as a check (8 atoms, 960 k-points, spin-polarised): 2.6 min on 16 vCPUs (Intel Xeon).", "r²SCAN+rVV10 single point (8 atoms, 216 k-points, spin-polarised): 78 s on 16 vCPUs (Intel Xeon).", "Together these used 2.4 vCPU-hours."]}}